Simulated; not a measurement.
{"formula": "NaCl·2H2O", "space_group": "P2_1/c", "property": "Bader charges", "method": {"name": "r²SCAN+rVV10, with Bader's analysis of the density", "program": "our DFT code", "known_error": "In our tests on over 100 crystals, our DFT code's and VASP's mean charges of an element differed by 0.01 e in the median, and by about 0.3 e at most, in perchlorates, where our DFT code's match a calculation with all the electrons."}, "notes": ["A Bader charge is not an oxidation state: in a salt it's usually smaller, and in an alloy it also counts how the atoms share the space.", "Our own script averages the atoms' charges, and gives any maximum of the density on a bond between two like atoms of a non-metal or metalloid to those atoms.", "The remaining notes are on the crystal's structure and ground state.", "The gap in r²SCAN+rVV10 is typically 20 to 30% too narrow, by our tests."], "structure": {"cell": {"a": 6.281, "b": 10.021, "c": 6.423, "beta": 115.24}, "sites": [["Na", "4e", 0.0183, 0.1692, 0.4535], ["O", "4e", 0.2156, 0.6785, 0.8296], ["O", "4e", 0.2319, 0.0101, 0.7345], ["H", "4e", 0.2248, 0.5874, 0.7798], ["H", "4e", 0.2527, 0.0418, 0.8856], ["H", "4e", 0.3744, 0.6955, 0.9451], ["H", "4e", 0.386, 0.5212, 0.2536], ["Cl", "4e", 0.2904, 0.122, 0.2159]], "relaxed_in": "r²SCAN+rVV10", "starting_structure": "a measured one from the Crystallography Open Database"}, "values": {"mean_charges_e": {"Na": 0.89, "O": -1.25, "H": 0.6, "Cl": -0.79}, "mean_basin_volumes_Å3": {"Na": 8.4, "O": 19.6, "H": 2.3, "Cl": 34.0}}, "ground_state": {"method": "r²SCAN+rVV10", "program": "our DFT code", "energy_above_hull_meV_per_atom": 6, "magnetic_order": "none"}, "run_times": {"this_property": ["Our DFT code, r²SCAN+rVV10 single point with Bader charges (32 atoms, 108 k-points): 13 s on 16 vCPUs (AMD EPYC)."]}}